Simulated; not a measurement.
{"formula": "Y6SbTe3Se2", "space_group": "C2/m", "property": "optical response and colour of a metal", "method": {"name": "r²SCAN+rVV10", "program": "dft", "known_error": "In our tests on 21 metals, its reflectance near 633 nm missed the measured one by 4 percentage points in the median, but by 19 to 28 in copper, TiN and AuAl₂, and in an earlier test by 38 in VN."}, "notes": ["The spectrum is that of independent particles, without local fields or spin–orbit coupling. The free electrons' damping isn't calculated, but taken as 0.1 eV. The transitions between bands are smeared by 0.1 eV, and their lifetimes, which would smooth peaks and dips, are left out.", "A reflectance is a flat surface's at normal incidence, and the colour is that of its mirror reflection in daylight. They and ε are means over polarisations. The film is free-standing and has that mean ε, and the sunlight is AM1.5G. The sphere is far smaller than the wavelength, and a value for a range is a mean over photon energy. The dip is the lowest clear local minimum from 390 to 750 nm, and its place is only rough.", "The lowest plasmon is taken as the first energy at which ε₁ rises through zero with an ε₂ under 2, or under 5 if that zero is sharp. The strongest peak of energy loss can lie far higher. Over 8 eV ε₁ often grazes zero, so the plasmon can be many eV wide, and another zero could have counted. Its energy hasn't been tested against measurement."], "structure": {"cell": {"a": 7.333, "b": 12.699, "c": 7.449, "beta": 109.25}, "sites": [["Y", "4i", 0.2728, 0, 0.7788], ["Y", "8j", 0.2483, 0.1725, 0.2243], ["Sb", "2a", 0, 0, 0], ["Te", "2d", 0, 0.5, 0.5], ["Te", "4h", 0, 0.1627, 0.5], ["Se", "4g", 0, 0.3322, 0]], "relaxed_in": "r²SCAN+rVV10", "starting_structure": "a calculated one from the Alexandria database"}, "values": {"unscreened_plasma_energy_of_free_electrons_eV": 3.34, "least_unscreened_plasma_energy_over_polarisations_eV": 2.58, "polarisation_of_plasmon_and_onset": "in the direction in which the crystal conducts best", "lowest_plasmon_eV": 16.08, "interband_onset_eV": null, "reflectance_percent": {"450 nm": 21, "550 nm": 21, "633 nm": 31, "650 nm": 37}, "permittivity_at_633_nm": {"ε1": -0.7, "ε2": 4.1}, "dip_in_reflectance": {"wavelength_nm": 510, "reflectance_percent": 19}, "interband_ε2": {"0.5 eV": 38, "0.75 eV": 17, "1 eV": 16, "1.25 eV": 16, "1.5 eV": 7.6, "2 eV": 3.9, "3 eV": 4.9, "5 eV": 8.5}, "plasmonic_quality_−ε1/ε2_at_633_nm": 0.17, "colour_CIELAB": {"L*": 54, "a*": 11, "b*": 1, "C*": 11}, "sunlight_absorbed_by_an_opaque_piece_percent": 51, "daylight_through_a_10_nm_film_percent": 67, "width_of_hyperbolic_range_eV": 0.27, "absorption_of_a_small_sphere_in_water_um2_per_um3": {"400 to 700 nm": 22, "700 to 1350 nm": 15}, "mean_interband_ε2_from_800_to_2500_nm": 17}, "ground_state": {"method": "r²SCAN+rVV10", "program": "dft", "energy_above_hull_meV_per_atom": 37, "magnetic_order": "none"}, "notes_on_the_results": {"notes": ["The free electrons' plasma energy is 3.34 eV (3.7 nearly perpendicular to the bc plane, 3.6 along b and 2.6 at 9° from c). The plasmon is given for light polarised in the direction in which the crystal conducts best. That polarisation's ε₁ first rises through zero at 1.99 eV, but with an ε₂ of 2.8 that is too damped to count as a plasmon. With such a loss a zero counts only if its width is under a fifth of its energy, and this one's width is 0.49 eV. The lowest zero that is sharp, or has little loss, is the plasmon at 16.08 eV.", "Up to 8 eV, the mean ε₂ of the transitions between bands has local peaks of 22 at 1.1 eV and 8.7 at 5.2 eV. For light polarised in the direction in which the crystal conducts best, the ε₂ of the transitions between bands is already over 1 at 0.3 eV, the lowest energy that is looked at, so no onset is given. A clear window, in which it stays under 1 just above the plasmon, is looked for only where the plasmon lies under 5 eV.", "At 633 nm, by axis, ε is −1.4 + 6.5i along c, −0.39 + 2.8i along b and −0.30 + 3.1i perpendicular to the bc plane. Depending on the polarisation, the reflectance runs from 27 to 41%, a contrast of 14 points.", "Between 0.5 and 5 eV, a small sphere of it in water absorbs with its most prominent peak at 1.76 eV, where its cross-section for each volume is 45 μm² per μm³ and ε is −3.0 + 3.2i for the polarisation that absorbs most. The sphere's plasmon needs ε₁ near −3.5 and a small ε₂.", "From 0.73 eV to 1.00 eV the crystal is hyperbolic: ε₁ is negative for one polarisation and positive for another, and in both larger in size than ε₂. The loss matters least at 0.84 eV, where ε is −34 + 16i along b and 19 + 9.8i perpendicular to the ab plane. Its lower end is set by the positive ε₁, and just beyond it ε is 6.9 + 7.0i perpendicular to the ab plane. Its upper end is set by the positive ε₁, and just beyond it ε is 28 + 29i perpendicular to the ab plane."]}, "run_times": {"this_property": ["r²SCAN+rVV10 single point with independent-particle optics (12 atoms, 192 k-points, 202 bands, k·p interpolation between the k-points): 94 s on 16 vCPUs (AMD EPYC)."]}}